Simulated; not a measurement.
{"material": "amorphous Nd₀.₆Sc₀.₄O₁.₀₉N₀.₂₇ on GaN", "family": "amorphous insulators on GaN and silicon carbide", "design": {"channel": "GaN", "host": "Nd", "guest": "Sc", "share": 0.4, "nitrogen": 0.2}, "what": "one periodic stack of amorphous Nd₀.₆Sc₀.₄O₁.₀₉N₀.₂₇ and GaN(0001), with two interfaces", "formula": "Ga120Nd27Sc18H18N135O54", "method": "Quenched from the melt with the learned potential PET-MAD, and partly relaxed in r²SCAN (our DFT code) with the channel's inner planes held. The barriers use this stack's line-up, HSE06 edges for the channel, and dielectric-dependent PBE0 edges for the vibrating glass. The channel is two mirrored halves, whose backs are capped with hydrogen and face each other across a gap.", "check_against_measurements": {"summary": "Barriers for holes were compared with 18 photoemission values from three groups, mostly of simple oxides on GaN. A change of insulator within one group's values was 0.63 eV off, against 1.03 eV for predicting no change, but among the metal oxides alone it was hardly better than predicting no change. Barriers for electrons failed the same check (1.6 eV off, no better than no change), and oxynitrides, the interface's own dipole and the other properties are unchecked.", "properties": {"barrier for holes": {"bar": "missed, with an error in a change of 0.63 eV, where 0.5 was allowed and predicting no change gives 1.03", "least_change_taken_as_resolved": "0.65 eV"}}, "failed": {"barrier for electrons": "an error in a change of 1.63 eV, against a bar of 0.50 and 1.60 for predicting no change"}}, "known_limit": "Against 12 measured cases on GaN and SiC, ten of this method's conduction edges were within about 0.8 eV, as often high as low. MgO's was about 3 eV too low, and that of an oxide of Al and Ti 1.5 eV too high. So a change in the barrier for electrons between insulators was no better than predicting none. Where our DFT code holds a lanthanide's 4f shell in the core, it uses pslibrary's PAW files with an added f projector. That projector was set by agreement with VASP, so a repeat in VASP isn't wholly independent.", "caveats": ["The learned potential treated Nd as La. DFT has Nd with its 4f shell in the core, so the edges leave out any 4f levels.", "By our own rule, a cell is partly crystallised if its cations' strongest Bragg peak is over half a perfect crystal's. Glassy ones have 0.15 to 0.4 of it, and some lie between.", "The hybrid's gaps of these glasses can miss those of real films by about 2 eV either way. Silica's is 9.9 eV against a measured 8.9 (Afanas'ev and Stesmans, 2000), and MgO's barriers on GaN are 2.3 eV for holes and 0.1 for electrons, against a measured 1.2 and 2.8 (Supardan and colleagues, 2019)."], "quench_ps": 13.8, "partly_crystallised": false, "strongest_bragg_peak_of_the_cations": 0.219, "barriers_ev": {"electrons": 1.368, "holes": -0.87}, "r2scan_gap_at_one_k_point_ev": 0.472, "largest_force_left_ev_angstrom": 0.151, "structure_from_learned_potential": {"lattice_angstrom": [[9.567, 5.524, 0.0], [-9.567, 5.524, 0.0], [0.0, 0.0, 48.543]], "sites_fractional": [["Ga", 0.9937, 0.4945, 0.5715], ["Ga", 0.1711, 0.835, 0.5771], ["Ga", 0.9989, 0.9997, 0.5798], ["Ga", 0.1693, 0.3303, 0.5796], ["Ga", 0.3332, 0.6604, 0.577], ["Ga", 0.3375, 0.1679, 0.5686], ["Ga", 0.4997, 0.5003, 0.5787], ["Ga", 0.6638, 0.8496, 0.5762], ["Ga", 0.5227, 0.0036, 0.578], ["Ga", 0.6624, 0.3279, 0.5806], ["Ga", 0.8301, 0.674, 0.5809], ["Ga", 0.8131, 0.1456, 0.5786], ["N", 0.1643, 0.6624, 0.565], ["N", 0.3444, 0.0013, 0.5656], ["N", 0.1662, 0.1636, 0.5647], ["N", 0.3309, 0.4948, 0.5643], ["N", 0.4897, 0.8269, 0.5625], ["N", 0.5037, 0.3375, 0.5637], ["N", 0.6643, 0.674, 0.5664], ["N", 0.8405, 0.0002, 0.5626], ["N", 0.6699, 0.1746, 0.5624], ["N", 0.8288, 0.503, 0.5668], ["N", 0.0024, 0.8339, 0.5661], ["N", 0.9934, 0.3236, 0.568], ["Ga", 0.1682, 0.6673, 0.5238], ["Ga", 0.3356, 0.9981, 0.5238], ["Ga", 0.1636, 0.1658, 0.5238], ["Ga", 0.3336, 0.4994, 0.5245], ["Ga", 0.4991, 0.8326, 0.5233], ["Ga", 0.5034, 0.3365, 0.5235], ["Ga", 0.6665, 0.6682, 0.5253], ["Ga", 0.8343, 1.0, 0.5235], ["Ga", 0.6671, 0.168, 0.5236], ["Ga", 0.8302, 0.5004, 0.5248], ["Ga", 0.9991, 0.8334, 0.5253], ["Ga", 0.9987, 0.3296, 0.5247], ["N", 0.0, 0.5, 0.5113], ["N", 0.1667, 0.8333, 0.5113], ["N", 0.0, 0.0, 0.5113], ["N", 0.1667, 0.3333, 0.5113], ["N", 0.3333, 0.6667, 0.5113], ["N", 0.3333, 0.1667, 0.5113], ["N", 0.5, 0.5, 0.5113], ["N", 0.6667, 0.8333, 0.5113], ["N", 0.5, 0.0, 0.5113], ["N", 0.6667, 0.3333, 0.5113], ["N", 0.8333, 0.6667, 0.5113], ["N", 0.8333, 0.1667, 0.5113], ["Ga", 0.0, 0.5, 0.471], ["Ga", 0.1667, 0.8333, 0.471], ["Ga", 0.0, 0.0, 0.471], ["Ga", 0.1667, 0.3333, 0.471], ["Ga", 0.3333, 0.6667, 0.471], ["Ga", 0.3333, 0.1667, 0.471], ["Ga", 0.5, 0.5, 0.471], ["Ga", 0.6667, 0.8333, 0.471], ["Ga", 0.5, 0.0, 0.471], ["Ga", 0.6667, 0.3333, 0.471], ["Ga", 0.8333, 0.6667, 0.471], ["Ga", 0.8333, 0.1667, 0.471], ["N", 0.1667, 0.6667, 0.4578], ["N", 0.3333, 1.0, 0.4578], ["N", 0.1667, 0.1667, 0.4578], ["N", 0.3333, 0.5, 0.4578], ["N", 0.5, 0.8333, 0.4578], ["N", 0.5, 0.3333, 0.4578], ["N", 0.6667, 0.6667, 0.4578], ["N", 0.8333, 1.0, 0.4578], ["N", 0.6667, 0.1667, 0.4578], ["N", 0.8333, 0.5, 0.4578], ["N", 0.0, 0.8333, 0.4578], ["N", 1.0, 0.3333, 0.4578], ["Ga", 0.1667, 0.6667, 0.4175], ["Ga", 0.3333, 1.0, 0.4175], ["Ga", 0.1667, 0.1667, 0.4175], ["Ga", 0.3333, 0.5, 0.4175], ["Ga", 0.5, 0.8333, 0.4175], ["Ga", 0.5, 0.3333, 0.4175], ["Ga", 0.6667, 0.6667, 0.4175], ["Ga", 0.8333, 1.0, 0.4175], ["Ga", 0.6667, 0.1667, 0.4175], ["Ga", 0.8333, 0.5, 0.4175], ["Ga", 0.0, 0.8333, 0.4175], ["Ga", 1.0, 0.3333, 0.4175], ["N", 0.0, 0.5, 0.4043], ["N", 0.1667, 0.8333, 0.4043], ["N", 0.0, 0.0, 0.4043], ["N", 0.1667, 0.3333, 0.4043], ["N", 0.3333, 0.6667, 0.4043], ["N", 0.3333, 0.1667, 0.4043], ["N", 0.5, 0.5, 0.4043], ["N", 0.6667, 0.8333, 0.4043], ["N", 0.5, 0.0, 0.4043], ["N", 0.6667, 0.3333, 0.4043], ["N", 0.8333, 0.6667, 0.4043], ["N", 0.8333, 0.1667, 0.4043], ["Ga", 0.0, 0.5, 0.364], ["Ga", 0.1667, 0.8333, 0.364], ["Ga", 0.0, 0.0, 0.364], ["Ga", 0.1667, 0.3333, 0.364], ["Ga", 0.3333, 0.6667, 0.364], ["Ga", 0.3333, 0.1667, 0.364], ["Ga", 0.5, 0.5, 0.364], ["Ga", 0.6667, 0.8333, 0.364], ["Ga", 0.5, 0.0, 0.364], ["Ga", 0.6667, 0.3333, 0.364], ["Ga", 0.8333, 0.6667, 0.364], ["Ga", 0.8333, 0.1667, 0.364], ["N", 0.1667, 0.6667, 0.3508], ["N", 0.3333, 1.0, 0.3508], ["N", 0.1667, 0.1667, 0.3508], ["N", 0.3333, 0.5, 0.3508], ["N", 0.5, 0.8333, 0.3508], ["N", 0.5, 0.3333, 0.3508], ["N", 0.6667, 0.6667, 0.3508], ["N", 0.8333, 1.0, 0.3508], ["N", 0.6667, 0.1667, 0.3508], ["N", 0.8333, 0.5, 0.3508], ["N", 0.0, 0.8333, 0.3508], ["N", 1.0, 0.3333, 0.3508], ["H", 0.3333, 1.0, 0.3298], ["H", 0.1667, 0.1667, 0.3298], ["H", 0.3333, 0.5, 0.3298], ["H", 0.5, 0.8333, 0.3298], ["H", 0.6667, 0.6667, 0.3298], ["H", 0.6667, 0.1667, 0.3298], ["H", 0.8333, 0.5, 0.3298], ["H", 0.0, 0.8333, 0.3298], ["H", 1.0, 0.3333, 0.3298], ["Ga", 0.9956, 0.4958, 0.997], ["Ga", 0.1663, 0.8311, 0.9981], ["Ga", 0.0014, 0.9992, 0.0006], ["Ga", 0.1652, 0.3322, 0.9981], ["Ga", 0.3296, 0.6655, 0.9998], ["Ga", 0.3346, 0.1663, 0.0], ["Ga", 0.4995, 0.5039, 0.0002], ["Ga", 0.665, 0.8319, 0.0], ["Ga", 0.4968, 0.998, 0.9989], ["Ga", 0.668, 0.3354, 0.0092], ["Ga", 0.8327, 0.6669, 0.0002], ["Ga", 0.8355, 0.1674, 0.9995], ["N", 0.1622, 0.6636, 0.013], ["N", 0.3336, 0.9999, 0.0127], ["N", 0.168, 0.1666, 0.0128], ["N", 0.3311, 0.4983, 0.0132], ["N", 0.4999, 0.8344, 0.0128], ["N", 0.4997, 0.3358, 0.0135], ["N", 0.6666, 0.6672, 0.0133], ["N", 0.8324, 0.9986, 0.0128], ["N", 0.6656, 0.1649, 0.0126], ["N", 0.8346, 0.5023, 0.014], ["N", 0.0004, 0.8328, 0.0131], ["N", 0.9989, 0.3322, 0.0129], ["Ga", 0.166, 0.6663, 0.0528], ["Ga", 0.3328, 0.9992, 0.0531], ["Ga", 0.1666, 0.1672, 0.0532], ["Ga", 0.3322, 0.4997, 0.0533], ["Ga", 0.4996, 0.8329, 0.0533], ["Ga", 0.4975, 0.3337, 0.0546], ["Ga", 0.6669, 0.6669, 0.0536], ["Ga", 0.8334, 0.9996, 0.0534], ["Ga", 0.6666, 0.1636, 0.0543], ["Ga", 0.8372, 0.5033, 0.0545], ["Ga", 0.0011, 0.8337, 0.0533], ["Ga", 0.0007, 0.3341, 0.0529], ["N", 0.0, 0.5, 0.0667], ["N", 0.1667, 0.8333, 0.0667], ["N", 0.0, 0.0, 0.0667], ["N", 0.1667, 0.3333, 0.0667], ["N", 0.3333, 0.6667, 0.0667], ["N", 0.3333, 0.1667, 0.0667], ["N", 0.5, 0.5, 0.0667], ["N", 0.6667, 0.8333, 0.0667], ["N", 0.5, 0.0, 0.0667], ["N", 0.6667, 0.3333, 0.0667], ["N", 0.8333, 0.6667, 0.0667], ["N", 0.8333, 0.1667, 0.0667], ["Ga", 0.0, 0.5, 0.107], ["Ga", 0.1667, 0.8333, 0.107], ["Ga", 0.0, 0.0, 0.107], ["Ga", 0.1667, 0.3333, 0.107], ["Ga", 0.3333, 0.6667, 0.107], ["Ga", 0.3333, 0.1667, 0.107], ["Ga", 0.5, 0.5, 0.107], ["Ga", 0.6667, 0.8333, 0.107], ["Ga", 0.5, 0.0, 0.107], ["Ga", 0.6667, 0.3333, 0.107], ["Ga", 0.8333, 0.6667, 0.107], ["Ga", 0.8333, 0.1667, 0.107], ["N", 0.1667, 0.6667, 0.1202], ["N", 0.3333, 1.0, 0.1202], ["N", 0.1667, 0.1667, 0.1202], ["N", 0.3333, 0.5, 0.1202], ["N", 0.5, 0.8333, 0.1202], ["N", 0.5, 0.3333, 0.1202], ["N", 0.6667, 0.6667, 0.1202], ["N", 0.8333, 1.0, 0.1202], ["N", 0.6667, 0.1667, 0.1202], ["N", 0.8333, 0.5, 0.1202], ["N", 0.0, 0.8333, 0.1202], ["N", 1.0, 0.3333, 0.1202], ["Ga", 0.1667, 0.6667, 0.1605], ["Ga", 0.3333, 1.0, 0.1605], ["Ga", 0.1667, 0.1667, 0.1605], ["Ga", 0.3333, 0.5, 0.1605], ["Ga", 0.5, 0.8333, 0.1605], ["Ga", 0.5, 0.3333, 0.1605], ["Ga", 0.6667, 0.6667, 0.1605], ["Ga", 0.8333, 1.0, 0.1605], ["Ga", 0.6667, 0.1667, 0.1605], ["Ga", 0.8333, 0.5, 0.1605], ["Ga", 0.0, 0.8333, 0.1605], ["Ga", 1.0, 0.3333, 0.1605], ["N", 0.0, 0.5, 0.1737], ["N", 0.1667, 0.8333, 0.1737], ["N", 0.0, 0.0, 0.1737], ["N", 0.1667, 0.3333, 0.1737], ["N", 0.3333, 0.6667, 0.1737], ["N", 0.3333, 0.1667, 0.1737], ["N", 0.5, 0.5, 0.1737], ["N", 0.6667, 0.8333, 0.1737], ["N", 0.5, 0.0, 0.1737], ["N", 0.6667, 0.3333, 0.1737], ["N", 0.8333, 0.6667, 0.1737], ["N", 0.8333, 0.1667, 0.1737], ["Ga", 0.0, 0.5, 0.214], ["Ga", 0.1667, 0.8333, 0.214], ["Ga", 0.0, 0.0, 0.214], ["Ga", 0.1667, 0.3333, 0.214], ["Ga", 0.3333, 0.6667, 0.214], ["Ga", 0.3333, 0.1667, 0.214], ["Ga", 0.5, 0.5, 0.214], ["Ga", 0.6667, 0.8333, 0.214], ["Ga", 0.5, 0.0, 0.214], ["Ga", 0.6667, 0.3333, 0.214], ["Ga", 0.8333, 0.6667, 0.214], ["Ga", 0.8333, 0.1667, 0.214], ["N", 0.1667, 0.6667, 0.2272], ["N", 0.3333, 1.0, 0.2272], ["N", 0.1667, 0.1667, 0.2272], ["N", 0.3333, 0.5, 0.2272], ["N", 0.5, 0.8333, 0.2272], ["N", 0.5, 0.3333, 0.2272], ["N", 0.6667, 0.6667, 0.2272], ["N", 0.8333, 1.0, 0.2272], ["N", 0.6667, 0.1667, 0.2272], ["N", 0.8333, 0.5, 0.2272], ["N", 0.0, 0.8333, 0.2272], ["N", 1.0, 0.3333, 0.2272], ["H", 0.3333, 1.0, 0.2482], ["H", 0.1667, 0.1667, 0.2482], ["H", 0.3333, 0.5, 0.2482], ["H", 0.5, 0.8333, 0.2482], ["H", 0.6667, 0.6667, 0.2482], ["H", 0.6667, 0.1667, 0.2482], ["H", 0.8333, 0.5, 0.2482], ["H", 0.0, 0.8333, 0.2482], ["H", 1.0, 0.3333, 0.2482], ["N", 0.5746, 0.5169, 0.7173], ["O", 0.5497, 0.2484, 0.7682], ["Nd", 0.7276, 0.6861, 0.7574], ["O", 0.6688, 0.1406, 0.9101], ["O", 0.234, 0.0258, 0.6719], ["Nd", 0.2772, 0.6452, 0.8782], ["O", 0.3675, 0.1933, 0.962], ["Nd", 0.3854, 0.1905, 0.6401], ["O", 0.702, 0.6651, 0.8685], ["N", 0.9679, 0.8112, 0.9103], ["O", 0.8636, 0.5723, 0.7622], ["O", 0.1021, 0.5829, 0.7388], ["O", 0.4656, 0.0756, 0.8365], ["O", 0.8428, 0.3409, 0.717], ["Nd", 0.0417, 0.1972, 0.6545], ["O", 0.3334, 0.5014, 0.9132], ["O", 0.7999, 0.1159, 0.6608], ["O", 0.9819, 0.0082, 0.6172], ["N", 0.4632, 0.7739, 0.843], ["O", 0.4023, 0.7964, 0.7701], ["Nd", 0.6181, 0.3232, 0.7186], ["O", 0.1564, 0.6517, 0.9165], ["Nd", 0.5815, 0.6571, 0.8293], ["O", 0.0227, 0.9199, 0.8452], ["N", 0.3332, 0.6694, 0.9609], ["Sc", 0.654, 0.1613, 0.6461], ["Nd", 0.5949, 0.2536, 0.9379], ["N", 0.6332, 0.2878, 0.6178], ["Nd", 0.3984, 0.0046, 0.7576], ["Nd", 0.2711, 0.7452, 0.8128], ["N", 0.1179, 0.1635, 0.9024], ["Sc", 0.3514, 0.3518, 0.9412], ["O", 0.8229, 0.1469, 0.9614], ["O", 0.7412, 0.4265, 0.8617], ["O", 0.201, 0.8484, 0.6145], ["Nd", 0.7457, 0.8834, 0.6422], ["O", 0.2146, 0.8809, 0.7239], ["Sc", 0.2835, 0.6039, 0.7538], ["O", 0.7955, 0.2976, 0.8127], ["O", 0.7821, 0.1389, 0.7614], ["Sc", 0.5505, 0.679, 0.7021], ["Nd", 0.7469, 0.0415, 0.8035], ["Nd", 0.2581, 0.0026, 0.8604], ["O", 0.5598, 0.6711, 0.6598], ["O", 0.6619, 0.8222, 0.9605], ["Sc", 0.4844, 0.6654, 0.9403], ["Sc", 0.3485, 0.4964, 0.6395], ["O", 0.2193, 0.7573, 0.6691], ["Nd", 0.1949, 0.0206, 0.93], ["Nd", 0.2922, 0.3739, 0.7091], ["O", 0.2888, 0.42, 0.759], ["N", 0.9744, 0.485, 0.9585], ["Nd", 0.0838, 0.0066, 0.714], ["Sc", 0.8441, 0.8298, 0.9408], ["Nd", 0.5775, 0.3075, 0.8174], ["Sc", 0.1559, 0.5029, 0.944], ["O", 0.7647, 0.8369, 0.7992], ["Sc", 0.6669, 0.9965, 0.9383], ["Sc", 0.5815, 0.4512, 0.8785], ["Nd", 0.0278, 0.8111, 0.6491], ["Nd", 0.052, 0.5276, 0.6921], ["Nd", 0.5503, 0.9808, 0.8733], ["O", 0.1795, 0.8598, 0.7845], ["Nd", 0.6719, 0.5035, 0.6506], ["N", 0.1677, 0.7638, 0.8542], ["O", 0.3512, 0.6108, 0.714], ["Sc", 0.0043, 0.6696, 0.9418], ["O", 0.8198, 0.6917, 0.6187], ["O", 0.9974, 0.9995, 0.9611], ["O", 0.553, 0.4915, 0.7914], ["N", 0.4714, 0.3205, 0.9105], ["Sc", 0.0584, 0.7432, 0.753], ["O", 0.507, 0.0093, 0.9597], ["Nd", 0.2039, 0.3547, 0.8128], ["N", 0.1393, 0.407, 0.8586], ["O", 0.1701, 0.4381, 0.6661], ["Sc", 0.3335, 0.8335, 0.9384], ["O", 0.9277, 0.9255, 0.6714], ["O", 0.5855, 0.2703, 0.6709], ["O", 0.1534, 0.5226, 0.7916], ["O", 0.9005, 0.588, 0.6683], ["O", 0.7802, 0.0862, 0.8542], ["O", 0.3289, 0.1991, 0.7311], ["O", 0.9893, 0.156, 0.8064], ["O", 0.8205, 0.9816, 0.9182], ["Sc", 0.4024, 0.3234, 0.7668], ["O", 0.3425, 0.9676, 0.9029], ["Nd", 0.9217, 0.003, 0.8766], ["Nd", 0.7756, 0.0874, 0.7166], ["N", 0.1608, 0.3224, 0.9588], ["O", 0.4975, 0.8237, 0.9142], ["O", 0.5179, 0.0511, 0.715], ["O", 0.2779, 0.1906, 0.7955], ["O", 0.1942, 0.3285, 0.6165], ["Nd", 0.9118, 0.3936, 0.7676], ["Nd", 0.9329, 0.692, 0.869], ["Nd", 0.8888, 0.3256, 0.8557], ["O", 0.502, 0.5108, 0.9616], ["O", 0.3486, 0.6596, 0.6152], ["O", 0.4604, 0.9948, 0.6511], ["O", 0.8367, 0.6713, 0.962], ["N", 0.423, 0.3955, 0.8506], ["N", 0.1722, 0.8391, 0.9593], ["Nd", 0.0384, 0.9736, 0.7961], ["O", 0.492, 0.4718, 0.6158], ["Sc", 0.2641, 0.3466, 0.882], ["O", 0.0427, 0.192, 0.704], ["Sc", 0.3295, 0.8069, 0.6356], ["Sc", 0.9928, 0.1595, 0.9407], ["Sc", 0.3433, 0.9456, 0.6905], ["N", 0.6646, 0.9955, 0.6043], ["N", 0.9666, 0.8653, 0.7507], ["O", 0.6917, 0.8476, 0.7206], ["O", 0.3633, 0.3489, 0.6638]]}, "structure_after_r2scan": {"lattice_angstrom": [[9.567, 5.524, 0.0], [-9.567, 5.524, 0.0], [0.0, 0.0, 48.543]], "sites_fractional": [["Ga", 0.9935, 0.495, 0.5723], ["Ga", 0.1696, 0.8351, 0.578], ["Ga", 0.9979, 0.9998, 0.581], ["Ga", 0.164, 0.3302, 0.5796], ["Ga", 0.3332, 0.6607, 0.5785], ["Ga", 0.338, 0.168, 0.57], ["Ga", 0.4958, 0.4957, 0.5808], ["Ga", 0.6636, 0.8485, 0.5775], ["Ga", 0.5233, 0.0023, 0.5791], ["Ga", 0.6638, 0.3271, 0.5815], ["Ga", 0.8313, 0.6749, 0.5813], ["Ga", 0.8119, 0.1436, 0.5793], ["N", 0.1648, 0.663, 0.5656], ["N", 0.3435, 0.0006, 0.566], ["N", 0.1665, 0.1644, 0.5655], ["N", 0.3299, 0.4946, 0.5652], ["N", 0.4898, 0.826, 0.5631], ["N", 0.5038, 0.3371, 0.5643], ["N", 0.6615, 0.6707, 0.5674], ["N", 0.8395, 0.9986, 0.563], ["N", 0.6685, 0.1719, 0.5628], ["N", 0.8293, 0.5037, 0.5667], ["N", 0.0024, 0.8351, 0.5661], ["N", 0.9905, 0.3235, 0.567], ["Ga", 0.1683, 0.6673, 0.5244], ["Ga", 0.3358, 0.9983, 0.5244], ["Ga", 0.1638, 0.1657, 0.5244], ["Ga", 0.3337, 0.4996, 0.5252], ["Ga", 0.499, 0.8325, 0.5239], ["Ga", 0.5033, 0.3366, 0.5242], ["Ga", 0.6657, 0.6677, 0.5261], ["Ga", 0.8343, 0.9999, 0.524], ["Ga", 0.667, 0.1676, 0.5241], ["Ga", 0.8304, 0.5006, 0.5252], ["Ga", 0.9991, 0.8337, 0.5256], ["Ga", 0.9979, 0.3294, 0.525], ["N", 0.0, 0.5, 0.5113], ["N", 0.1667, 0.8333, 0.5113], ["N", 0.0, 0.0, 0.5113], ["N", 0.1667, 0.3333, 0.5113], ["N", 0.3333, 0.6667, 0.5113], ["N", 0.3333, 0.1667, 0.5113], ["N", 0.5, 0.5, 0.5113], ["N", 0.6667, 0.8333, 0.5113], ["N", 0.5, 0.0, 0.5113], ["N", 0.6667, 0.3333, 0.5113], ["N", 0.8333, 0.6667, 0.5113], ["N", 0.8333, 0.1667, 0.5113], ["Ga", 0.0, 0.5, 0.471], ["Ga", 0.1667, 0.8333, 0.471], ["Ga", 0.0, 0.0, 0.471], ["Ga", 0.1667, 0.3333, 0.471], ["Ga", 0.3333, 0.6667, 0.471], ["Ga", 0.3333, 0.1667, 0.471], ["Ga", 0.5, 0.5, 0.471], ["Ga", 0.6667, 0.8333, 0.471], ["Ga", 0.5, 0.0, 0.471], ["Ga", 0.6667, 0.3333, 0.471], ["Ga", 0.8333, 0.6667, 0.471], ["Ga", 0.8333, 0.1667, 0.471], ["N", 0.1667, 0.6667, 0.4578], ["N", 0.3333, 1.0, 0.4578], ["N", 0.1667, 0.1667, 0.4578], ["N", 0.3333, 0.5, 0.4578], ["N", 0.5, 0.8333, 0.4578], ["N", 0.5, 0.3333, 0.4578], ["N", 0.6667, 0.6667, 0.4578], ["N", 0.8333, 1.0, 0.4578], ["N", 0.6667, 0.1667, 0.4578], ["N", 0.8333, 0.5, 0.4578], ["N", 0.0, 0.8333, 0.4578], ["N", 1.0, 0.3333, 0.4578], ["Ga", 0.1667, 0.6667, 0.4175], ["Ga", 0.3333, 1.0, 0.4175], ["Ga", 0.1667, 0.1667, 0.4175], ["Ga", 0.3333, 0.5, 0.4175], ["Ga", 0.5, 0.8333, 0.4175], ["Ga", 0.5, 0.3333, 0.4175], ["Ga", 0.6667, 0.6667, 0.4175], ["Ga", 0.8333, 1.0, 0.4175], ["Ga", 0.6667, 0.1667, 0.4175], ["Ga", 0.8333, 0.5, 0.4175], ["Ga", 0.0, 0.8333, 0.4175], ["Ga", 1.0, 0.3333, 0.4175], ["N", 0.0, 0.5, 0.4043], ["N", 0.1667, 0.8333, 0.4043], ["N", 0.0, 0.0, 0.4043], ["N", 0.1667, 0.3333, 0.4043], ["N", 0.3333, 0.6667, 0.4043], ["N", 0.3333, 0.1667, 0.4043], ["N", 0.5, 0.5, 0.4043], ["N", 0.6667, 0.8333, 0.4043], ["N", 0.5, 0.0, 0.4043], ["N", 0.6667, 0.3333, 0.4043], ["N", 0.8333, 0.6667, 0.4043], ["N", 0.8333, 0.1667, 0.4043], ["Ga", 0.0, 0.5, 0.364], ["Ga", 0.1667, 0.8333, 0.364], ["Ga", 0.0, 0.0, 0.364], ["Ga", 0.1667, 0.3333, 0.364], ["Ga", 0.3333, 0.6667, 0.364], ["Ga", 0.3333, 0.1667, 0.364], ["Ga", 0.5, 0.5, 0.364], ["Ga", 0.6667, 0.8333, 0.364], ["Ga", 0.5, 0.0, 0.364], ["Ga", 0.6667, 0.3333, 0.364], ["Ga", 0.8333, 0.6667, 0.364], ["Ga", 0.8333, 0.1667, 0.364], ["N", 0.1667, 0.6667, 0.3508], ["N", 0.3333, 1.0, 0.3508], ["N", 0.1667, 0.1667, 0.3508], ["N", 0.3333, 0.5, 0.3508], ["N", 0.5, 0.8333, 0.3508], ["N", 0.5, 0.3333, 0.3508], ["N", 0.6667, 0.6667, 0.3508], ["N", 0.8333, 1.0, 0.3508], ["N", 0.6667, 0.1667, 0.3508], ["N", 0.8333, 0.5, 0.3508], ["N", 0.0, 0.8333, 0.3508], ["N", 1.0, 0.3333, 0.3508], ["H", 0.3333, 1.0, 0.3298], ["H", 0.1667, 0.1667, 0.3298], ["H", 0.3333, 0.5, 0.3298], ["H", 0.5, 0.8333, 0.3298], ["H", 0.6667, 0.6667, 0.3298], ["H", 0.6667, 0.1667, 0.3298], ["H", 0.8333, 0.5, 0.3298], ["H", 0.0, 0.8333, 0.3298], ["H", 1.0, 0.3333, 0.3298], ["Ga", 0.0003, 0.4992, 0.9975], ["Ga", 0.1681, 0.8327, 0.998], ["Ga", 0.002, 0.0002, 0.0002], ["Ga", 0.1659, 0.3341, 0.9981], ["Ga", 0.3317, 0.6677, 0.9994], ["Ga", 0.3356, 0.1676, 0.9991], ["Ga", 0.5003, 0.5058, 0.9997], ["Ga", 0.6666, 0.8336, 0.9991], ["Ga", 0.499, 0.9995, 0.9982], ["Ga", 0.6698, 0.337, 0.0075], ["Ga", 0.8346, 0.6689, 0.9996], ["Ga", 0.8368, 0.1687, 0.9989], ["N", 0.1658, 0.6669, 0.0134], ["N", 0.3363, 0.0026, 0.0125], ["N", 0.1693, 0.1674, 0.0126], ["N", 0.3327, 0.5002, 0.0133], ["N", 0.5024, 0.8366, 0.0127], ["N", 0.501, 0.3371, 0.0129], ["N", 0.6679, 0.6689, 0.013], ["N", 0.8336, 0.9997, 0.0127], ["N", 0.6673, 0.1668, 0.0124], ["N", 0.8357, 0.5039, 0.0137], ["N", 0.0018, 0.8346, 0.0131], ["N", 0.9994, 0.3327, 0.0131], ["Ga", 0.1667, 0.6669, 0.0528], ["Ga", 0.3332, 0.9996, 0.0527], ["Ga", 0.1667, 0.1672, 0.0528], ["Ga", 0.3323, 0.5, 0.053], ["Ga", 0.5, 0.8332, 0.0528], ["Ga", 0.4978, 0.3339, 0.0539], ["Ga", 0.667, 0.6673, 0.0531], ["Ga", 0.8333, 0.9996, 0.0529], ["Ga", 0.6667, 0.1641, 0.0537], ["Ga", 0.8367, 0.5031, 0.054], ["Ga", 0.0012, 0.8339, 0.053], ["Ga", 0.0006, 0.3338, 0.0528], ["N", 0.0, 0.5, 0.0667], ["N", 0.1667, 0.8333, 0.0667], ["N", 0.0, 0.0, 0.0667], ["N", 0.1667, 0.3333, 0.0667], ["N", 0.3333, 0.6667, 0.0667], ["N", 0.3333, 0.1667, 0.0667], ["N", 0.5, 0.5, 0.0667], ["N", 0.6667, 0.8333, 0.0667], ["N", 0.5, 0.0, 0.0667], ["N", 0.6667, 0.3333, 0.0667], ["N", 0.8333, 0.6667, 0.0667], ["N", 0.8333, 0.1667, 0.0667], ["Ga", 0.0, 0.5, 0.107], ["Ga", 0.1667, 0.8333, 0.107], ["Ga", 0.0, 0.0, 0.107], ["Ga", 0.1667, 0.3333, 0.107], ["Ga", 0.3333, 0.6667, 0.107], ["Ga", 0.3333, 0.1667, 0.107], ["Ga", 0.5, 0.5, 0.107], ["Ga", 0.6667, 0.8333, 0.107], ["Ga", 0.5, 0.0, 0.107], ["Ga", 0.6667, 0.3333, 0.107], ["Ga", 0.8333, 0.6667, 0.107], ["Ga", 0.8333, 0.1667, 0.107], ["N", 0.1667, 0.6667, 0.1202], ["N", 0.3333, 1.0, 0.1202], ["N", 0.1667, 0.1667, 0.1202], ["N", 0.3333, 0.5, 0.1202], ["N", 0.5, 0.8333, 0.1202], ["N", 0.5, 0.3333, 0.1202], ["N", 0.6667, 0.6667, 0.1202], ["N", 0.8333, 1.0, 0.1202], ["N", 0.6667, 0.1667, 0.1202], ["N", 0.8333, 0.5, 0.1202], ["N", 0.0, 0.8333, 0.1202], ["N", 1.0, 0.3333, 0.1202], ["Ga", 0.1667, 0.6667, 0.1605], ["Ga", 0.3333, 1.0, 0.1605], ["Ga", 0.1667, 0.1667, 0.1605], ["Ga", 0.3333, 0.5, 0.1605], ["Ga", 0.5, 0.8333, 0.1605], ["Ga", 0.5, 0.3333, 0.1605], ["Ga", 0.6667, 0.6667, 0.1605], ["Ga", 0.8333, 1.0, 0.1605], ["Ga", 0.6667, 0.1667, 0.1605], ["Ga", 0.8333, 0.5, 0.1605], ["Ga", 0.0, 0.8333, 0.1605], ["Ga", 1.0, 0.3333, 0.1605], ["N", 0.0, 0.5, 0.1737], ["N", 0.1667, 0.8333, 0.1737], ["N", 0.0, 0.0, 0.1737], ["N", 0.1667, 0.3333, 0.1737], ["N", 0.3333, 0.6667, 0.1737], ["N", 0.3333, 0.1667, 0.1737], ["N", 0.5, 0.5, 0.1737], ["N", 0.6667, 0.8333, 0.1737], ["N", 0.5, 0.0, 0.1737], ["N", 0.6667, 0.3333, 0.1737], ["N", 0.8333, 0.6667, 0.1737], ["N", 0.8333, 0.1667, 0.1737], ["Ga", 0.0, 0.5, 0.214], ["Ga", 0.1667, 0.8333, 0.214], ["Ga", 0.0, 0.0, 0.214], ["Ga", 0.1667, 0.3333, 0.214], ["Ga", 0.3333, 0.6667, 0.214], ["Ga", 0.3333, 0.1667, 0.214], ["Ga", 0.5, 0.5, 0.214], ["Ga", 0.6667, 0.8333, 0.214], ["Ga", 0.5, 0.0, 0.214], ["Ga", 0.6667, 0.3333, 0.214], ["Ga", 0.8333, 0.6667, 0.214], ["Ga", 0.8333, 0.1667, 0.214], ["N", 0.1667, 0.6667, 0.2272], ["N", 0.3333, 1.0, 0.2272], ["N", 0.1667, 0.1667, 0.2272], ["N", 0.3333, 0.5, 0.2272], ["N", 0.5, 0.8333, 0.2272], ["N", 0.5, 0.3333, 0.2272], ["N", 0.6667, 0.6667, 0.2272], ["N", 0.8333, 1.0, 0.2272], ["N", 0.6667, 0.1667, 0.2272], ["N", 0.8333, 0.5, 0.2272], ["N", 0.0, 0.8333, 0.2272], ["N", 1.0, 0.3333, 0.2272], ["H", 0.3333, 1.0, 0.2482], ["H", 0.1667, 0.1667, 0.2482], ["H", 0.3333, 0.5, 0.2482], ["H", 0.5, 0.8333, 0.2482], ["H", 0.6667, 0.6667, 0.2482], ["H", 0.6667, 0.1667, 0.2482], ["H", 0.8333, 0.5, 0.2482], ["H", 0.0, 0.8333, 0.2482], ["H", 1.0, 0.3333, 0.2482], ["N", 0.564, 0.5121, 0.725], ["O", 0.5542, 0.2654, 0.7663], ["Nd", 0.7483, 0.7095, 0.7606], ["O", 0.6771, 0.1347, 0.9071], ["O", 0.2336, 0.0249, 0.673], ["Nd", 0.2816, 0.6436, 0.8773], ["O", 0.3615, 0.1928, 0.9609], ["Nd", 0.3893, 0.1978, 0.6443], ["O", 0.7177, 0.6809, 0.8681], ["N", 0.9784, 0.8192, 0.9105], ["O", 0.8797, 0.5952, 0.7654], ["O", 0.1084, 0.597, 0.7383], ["O", 0.4725, 0.0848, 0.8382], ["O", 0.8445, 0.3546, 0.7164], ["Nd", 0.0387, 0.1955, 0.6575], ["O", 0.3304, 0.5062, 0.9133], ["O", 0.7957, 0.1148, 0.6626], ["O", 0.9815, 0.008, 0.6183], ["N", 0.4654, 0.77, 0.8426], ["O", 0.4062, 0.8201, 0.7695], ["Nd", 0.6239, 0.3289, 0.7194], ["O", 0.1636, 0.6609, 0.9163], ["Nd", 0.5991, 0.673, 0.8294], ["O", 0.0429, 0.9408, 0.8457], ["N", 0.3371, 0.6738, 0.9608], ["Sc", 0.6543, 0.1658, 0.648], ["Nd", 0.5451, 0.2091, 0.9286], ["N", 0.6431, 0.2947, 0.6187], ["Nd", 0.4006, 0.0237, 0.7583], ["Nd", 0.2868, 0.763, 0.8132], ["N", 0.1274, 0.1756, 0.9039], ["Sc", 0.3487, 0.3552, 0.9405], ["O", 0.8254, 0.145, 0.9612], ["O", 0.7811, 0.4558, 0.868], ["O", 0.197, 0.8513, 0.6153], ["Nd", 0.7532, 0.8908, 0.6446], ["O", 0.2235, 0.8952, 0.7254], ["Sc", 0.2924, 0.6257, 0.7533], ["O", 0.8065, 0.3129, 0.8121], ["O", 0.803, 0.1643, 0.7612], ["Sc", 0.5645, 0.6784, 0.7054], ["Nd", 0.7801, 0.0678, 0.803], ["Nd", 0.2686, 0.0063, 0.8621], ["O", 0.6005, 0.6761, 0.6631], ["O", 0.6638, 0.824, 0.9598], ["Sc", 0.4862, 0.6691, 0.9391], ["Sc", 0.3147, 0.48, 0.6399], ["O", 0.2148, 0.7617, 0.6701], ["Nd", 0.1821, 0.0171, 0.9309], ["Nd", 0.2765, 0.3829, 0.7108], ["O", 0.29, 0.4385, 0.7594], ["N", 0.9903, 0.4977, 0.9596], ["Nd", 0.0958, 0.0218, 0.7155], ["Sc", 0.8444, 0.8314, 0.9392], ["Nd", 0.5487, 0.3066, 0.8154], ["Sc", 0.1619, 0.5079, 0.9426], ["O", 0.7816, 0.8553, 0.8003], ["Sc", 0.6715, 0.0001, 0.9363], ["Sc", 0.6039, 0.4689, 0.8776], ["Nd", 0.0331, 0.824, 0.6505], ["Nd", 0.0418, 0.5365, 0.6934], ["Nd", 0.5628, 0.9806, 0.87], ["O", 0.1974, 0.8856, 0.787], ["Nd", 0.6829, 0.5168, 0.6498], ["N", 0.186, 0.7764, 0.8561], ["O", 0.3652, 0.6252, 0.7137], ["Sc", 0.0081, 0.6718, 0.941], ["O", 0.8269, 0.6976, 0.6188], ["O", 0.9965, 0.0008, 0.961], ["O", 0.5653, 0.5185, 0.7907], ["N", 0.4605, 0.3365, 0.9066], ["Sc", 0.072, 0.7629, 0.7557], ["O", 0.5093, 0.0069, 0.9595], ["Nd", 0.2243, 0.3787, 0.8123], ["N", 0.1505, 0.4121, 0.8583], ["O", 0.1541, 0.4425, 0.6679], ["Sc", 0.334, 0.8352, 0.9376], ["O", 0.9404, 0.9452, 0.6723], ["O", 0.5811, 0.2849, 0.6714], ["O", 0.1633, 0.5459, 0.792], ["O", 0.8997, 0.6067, 0.67], ["O", 0.7899, 0.0927, 0.853], ["O", 0.3147, 0.2101, 0.7311], ["O", 0.0148, 0.1789, 0.8066], ["O", 0.8261, 0.9835, 0.9169], ["Sc", 0.429, 0.3686, 0.7629], ["O", 0.363, 0.0048, 0.9069], ["Nd", 0.9399, 0.025, 0.8759], ["Nd", 0.7826, 0.0962, 0.7182], ["N", 0.1606, 0.3257, 0.9593], ["O", 0.4959, 0.8261, 0.9128], ["O", 0.5236, 0.0674, 0.7153], ["O", 0.3125, 0.2231, 0.7964], ["O", 0.1617, 0.3333, 0.6168], ["Nd", 0.9236, 0.4131, 0.7692], ["Nd", 0.9476, 0.7082, 0.8685], ["Nd", 0.8969, 0.3368, 0.8545], ["O", 0.4975, 0.5144, 0.9616], ["O", 0.346, 0.6619, 0.6168], ["O", 0.4613, 0.9997, 0.652], ["O", 0.8424, 0.6783, 0.9619], ["N", 0.4501, 0.4156, 0.8483], ["N", 0.1746, 0.841, 0.9596], ["Nd", 0.0666, 0.0015, 0.7973], ["O", 0.4701, 0.4541, 0.6177], ["Sc", 0.2845, 0.3537, 0.8816], ["O", 0.0364, 0.197, 0.7063], ["Sc", 0.3254, 0.8113, 0.637], ["Sc", 0.9953, 0.1638, 0.94], ["Sc", 0.3455, 0.949, 0.6923], ["N", 0.6662, 0.9938, 0.6053], ["N", 0.9868, 0.889, 0.7534], ["O", 0.7013, 0.8531, 0.7233], ["O", 0.3118, 0.3259, 0.6646]]}, "definitions": "The barrier for holes is the channel's valence edge less the insulator's, and that for electrons is the insulator's conduction edge less the channel's. By our own rule, the glass's valence edge passes over one filled level for every 20 anions, which in oxides usually puts it 0.2 to 0.7 eV under the highest, and with nitrogen can put it further. Its conduction edge passes over up to as many empty levels that are spread over fewer than ten atoms.", "run_times": ["r²SCAN and HSE06 on the channel's crystal in our DFT code (4 atoms): 11 s on 16 vCPUs (Intel Xeon).", "melt, quench and vibrations of the glass with PET-MAD, 6 runs (99 atoms): 1,910 to 2,175 s each on 4 vCPUs (AMD EPYC).", "r²SCAN relaxation of the glass in our DFT code, 6 runs (99 atoms): 373 to 821 s each on 16 vCPUs (Intel Xeon).", "levels of the glass in our DFT code, once with HSE06 and twice with dielectric-dependent PBE0, 6 runs (99 atoms): 440 to 670 s each on 16 vCPUs (Intel Xeon).", "melt and quench of the insulator on the channel with PET-MAD, 10 runs (282 atoms): 551 to 1,430 s each on 16 vCPUs (AMD EPYC, Intel Xeon).", "r²SCAN relaxation of the stack in our DFT code, 10 runs (372 atoms): 757 to 1,486 s each on 16 vCPUs (Intel Xeon)."]}